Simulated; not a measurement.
{"formula": "TmAuSn", "space_group": "F-43m", "property": "elastic stiffness", "method": {"name": "r²SCAN, from the stresses under strains of about 1% with the atoms relaxed, at 0 K", "program": "our DFT code", "known_error": "In our tests of r²SCAN on semiconductors and insulators without moments, the bulk modulus was typically 6% from the measured one (167 crystals), and the shear modulus 4%, mostly too high (57)."}, "notes": ["The constants are the independent ones, in Voigt's notation.", "The first three moduli are a polycrystal's, as Hill's means of Reuss's and Voigt's bounds, and they give the sound speeds and the Debye temperature. The hydrostatic bulk modulus is a single crystal's, in the limit of zero pressure. The minimum conductivity is Cahill's estimate of what vibrations alone would carry in the same solid fully disordered, at high temperature, and isn't the crystal's.", "An elastically stable crystal can still have unstable vibrations.", "With 4f held in the core, any softening from those electrons' order or their response to a strain is left out. In our tests on 19 such crystals of trivalent lanthanides, eight of them elements, the bulk modulus was typically 4% from the measured one.", "The values leave out spin–orbit coupling.", "The remaining notes are on the crystal's structure and ground state.", "Tm is calculated as trivalent, with its 4f electrons held in the core, so their moment and levels are left out. Its PAW file is pslibrary's, regenerated with an added f projector that was set by agreement with VASP.", "Tm's empty 4f level may really lie below the conduction band, and narrow the gap.", "In an intermetallic compound, boride, carbide or silicide of a transition metal, the gap in r²SCAN can be too wide as well as too narrow.", "With spin–orbit coupling a gap in r²SCAN is usually too narrow, so it needn't be nearer the real one than the gap without.", "The ground state's values with spin–orbit coupling are our DFT code's without it, plus the changes that VASP finds in r²SCAN, since our DFT code can't add it with our PAW files that hold 4f electrons in the core."], "structure": {"cell": {"a": 6.619}, "sites": [["Tm", "4a", 0, 0, 0], ["Au", "4c", 0.25, 0.25, 0.25], ["Sn", "4b", 0.5, 0.5, 0.5]], "relaxed_in": "r²SCAN", "starting_structure": "a measured one from the Crystallography Open Database"}, "values": {"bulk_modulus_GPa": 94.7, "shear_modulus_GPa": 49.8, "young_modulus_GPa": 127, "poisson_ratio": 0.28, "elastically_stable": true, "elastic_constants_GPa": {"C11": 150, "C12": 67.0, "C44": 56.2}, "density_g_per_cm3": 11.1, "hydrostatic_bulk_modulus_GPa": 94.7, "bulk_modulus_bounds_GPa": [94.7, 94.7], "shear_modulus_bounds_GPa": [49.2, 50.3], "universal_anisotropy_index": 0.11, "bulk_over_shear_modulus": 1.9, "young_moduli_along_x_y_z_GPa": [109, 109, 109], "linear_compressibilities_along_x_y_z_per_TPa": [3.52, 3.52, 3.52], "longitudinal_sound_speed_km_per_s": 3.81, "transverse_sound_speed_km_per_s": 2.12, "mean_sound_speed_km_per_s": 2.36, "debye_temperature_K": 243, "minimum_lattice_thermal_conductivity_W_per_m_K": 0.54}, "ground_state": {"method": "r²SCAN", "program": "our DFT code", "energy_above_hull_meV_per_atom": 0, "magnetic_order_without_4f_moments": "none"}, "run_times": {"this_property": ["Our DFT code, r²SCAN relaxation in a fixed cell for the elastic constants, 2 runs (3 atoms, 16×16×16 k-mesh, 4 steps): 49 to 69 s each on 16 vCPUs (AMD EPYC)."]}}